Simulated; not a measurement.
{"film": "amorphous In–Ga oxide (In:Ga = 1:5)", "defect": "an oxygen vacancy", "method": "Plane-wave PAW DFT in VASP 6.6.1, with the potentials In_d, Ga_d_GW, Zn, O and H, at 450 eV, in a periodic amorphous cell of about 72 metal atoms, made self-consistent at the one k-point (¼, ¼, ¼). Each run begins with a rough one in PBEsol, which in a charged cell gives a BRMIX warning, as it starts from neutral atoms. Every run is a single point at a structure that r²SCAN relaxed in our DFT code, in a cell that a learned potential had quenched. A defect's structure is a minimum from a search about one site. It needn't be the lowest there, nor its charge the stable one. The cell has one defect for about 100 O, and a uniform background cancels any charge. Its O are matched to the perfect film's by the least movement, which also names any vacant site, and a distance from the defect is from the nearest of that site and its H. r²SCAN and LAK are meta-GGAs, and HSE06 is a screened hybrid. A quadrupole coupling, as NMR sees it, is C_Q = eQV_zz/h, where V_zz is the largest principal value in size of the electric field gradient at the nucleus, with the atoms at rest and no spin. η is that tensor's asymmetry, from 0 to 1, and near 1 the sign of C_Q means little. Q is 2.85783 for ²H, −25.58 for ¹⁷O, 772 for ¹¹⁵In, 107 for ⁷¹Ga and 122 for ⁶⁷Zn, in mb (Pyykkö, Mol. Phys. 116, 1328, 2018), the last good to 8%. The cores are frozen, so their polarisation is left out. The atoms described are any H, any hydroxyl's O, the nearest metal to any H on metal and, where electrons are trapped, the nearby metal or pair of metals whose spheres gain most s electrons in r²SCAN. Beside an H, those must also match the metals that hold the electrons in our DFT code. If that leaves no O or no metal, the most changed one is added, which is that within 4 Å whose 1s level the defect moves most, up or down. In, Ga and Zn count as bonded to O within 2.65, 2.35 and 2.5 Å, and to H within 2.45, 2.2 and 2.25, and H to O within 1.3.", "film's_making": "The film is modelled by 8 cubic, periodic and stoichiometric cells of 180 atoms, with no surface and no hydrogen of their own. A learned potential cooled each from a melt, at 10 K/ps from 1,900 to 700 K, at no pressure. r²SCAN relaxed the cells to zero pressure, though a cube keeps a shear stress of about 1 GPa, and aged them: it put a vacancy (neutral, and +2) or a proton at each O, or a hydride beside each metal atom, relaxed, undid that and relaxed again, and kept any form that was over 0.04 eV lower with no O–O or metal–metal bond. A wider search can still find lower ones. A sputtered or ALD film isn't made so, and its structure may differ.", "known_errors": "Against PySCF's r²SCAN with all electrons in 11 small molecules, the gradients at In, Ga and Zn were on average 10 to 12% too small with the usual potentials, and 2 to 4% with semicore ones, which free the next s and p shells. With either they were about 4% too small at O, and 3% too large at H. In four cells of amorphous InGaZnO₄, semicore potentials raised In's by 10%, Ga's by 9% and Zn's by 4%. No value here is corrected for that. In five defects' cells with the usual potentials, a cutoff of 600 eV or four k-points moved an element's in r²SCAN by under 1% on average. No larger cell was tried, and no second code has repeated a film.", "lab_check": "Against seven measured couplings of Zn, Ga and O in crystalline oxides and hydroxides, r²SCAN's median miss was 20%, which misses our bar of 15%, LAK's 20% and HSE06's 18%. r²SCAN's were 20 to 26% too small at three Ga, 43% at the one Zn, and up to 17% too large at three O. With semicore potentials, which we tried afterwards, its median miss was 18%. We found none at In or H, or in a film.", "series": "Quadrupole couplings: oxygen vacancies in amorphous In–Ga oxide (In:Ga = 1:5)", "cell": {"name": "cell 8, site 111", "atoms_with_no_defect": "In12 Ga60 O108", "side_Å": 12.98, "film's_density_g/cm³": 5.5}, "charge": "0", "metals_about_the_vacant_site_in_the_perfect_film": "Ga3", "atoms_within_4_Å_of_the_defect_or_described_below,_by_their_numbers_in_this_cell,_xyz_in_Å": "the vacant site: 0.00 0.00 0.00; Ga 24: -1.38 -0.29 -0.15; Ga 45: 0.29 1.59 -0.59; O 159: 1.28 0.47 1.83; O 119: 2.09 0.99 -0.98; Ga 28: 1.30 -1.42 1.97; O 131: -1.92 -0.32 -1.95; O 113: -2.50 0.83 1.00; O 115: 0.84 -2.69 0.57; O 155: -1.49 2.28 -1.09; O 75: -2.17 -1.97 0.39; O 147: -0.04 2.84 1.07; Ga 39: 2.94 0.75 0.70; O 152: -0.49 -1.41 2.73; Ga 63: 0.47 1.91 2.60; Ga 67: -2.07 2.62 0.66; O 80: 3.02 -1.11 1.14; Ga 65: -1.15 0.33 -3.49; In 4: -0.94 -3.59 -0.32; O 173: 0.67 3.45 -1.34; O 121: -1.16 1.47 3.40", "about_this_form": ["The film doesn't go back once this defect is undone, so its changes include a lasting rearrangement."], "nuclei": [{"nucleus": "¹⁷O of atom 155", "is": "the most changed O within 4 Å", "neighbours_(and_how_many_O_each_metal_has)": "Ga at 1.88 Å (5 O), Ga at 1.89 Å (5 O), Ga at 1.98 Å (4 O)", "from_the_defect_Å": 2.93, "in_the_perfect_film": "Ga at 1.88 Å (5 O), Ga at 1.91 Å (5 O), Ga at 1.95 Å (5 O)", "moved_from_there_Å": 0.2, "in_the_perfect_film_in_r²SCAN": {"C_Q_MHz": 4.61, "η": 0.13}, "C_Q_MHz": {"r²SCAN": 4.04, "LAK": 3.81, "HSE06": 4.03}, "η": {"r²SCAN": 0.37, "LAK": 0.39, "HSE06": 0.46}}, {"nucleus": "⁷¹Ga of atom 24", "is": "a metal with a share of the trapped electrons", "neighbours": "O at 1.89, 1.94 and 1.96 Å; nearest metal Ga at 2.55 Å", "from_the_defect_Å": 1.41, "in_the_perfect_film": "O at 1.81, 1.82, 1.84 and 1.88 Å; nearest metal Ga at 3.03 Å", "moved_from_there_Å": 0.42, "s_electrons_gained_in_r²SCAN": 0.12, "in_the_perfect_film_in_r²SCAN": {"C_Q_MHz": 13.4, "η": 0.1}, "C_Q_MHz": {"r²SCAN": 19.1, "LAK": 20.1, "HSE06": 20.2}, "η": {"r²SCAN": 0.89, "LAK": 0.96, "HSE06": 0.94}}, {"nucleus": "⁷¹Ga of atom 45", "is": "a metal with a share of the trapped electrons", "neighbours": "O at 1.94, 1.98, 2.04 and 2.10 Å; nearest metal Ga at 2.55 Å", "from_the_defect_Å": 1.72, "in_the_perfect_film": "O at 1.88, 1.91, 1.92, 1.96 and 1.99 Å; nearest metal Ga at 2.88 Å", "moved_from_there_Å": 0.22, "s_electrons_gained_in_r²SCAN": 0.1, "in_the_perfect_film_in_r²SCAN": {"C_Q_MHz": 29.2, "η": 0.29}, "C_Q_MHz": {"r²SCAN": 32.7, "LAK": 33.7, "HSE06": 33.8}, "η": {"r²SCAN": 0.03, "LAK": 0.04, "HSE06": 0.0}}], "other_atoms_within_4_Å": {"columns": "the atom (and its neighbours), its distance from the defect in Å, C_Q in MHz in the perfect film in r²SCAN, the same here in r²SCAN, LAK and HSE06, and η here in r²SCAN", "rows": ["O 159 (Ga3) 2.29 3.24 4.49 4.25 4.71 0.62", "O 119 (Ga3) 2.51 7.28 6.62 6.22 6.82 0.55", "Ga 28 (5 O) 2.75 14.6 9.4 9.4 9.7 0.62", "O 131 (InGa2) 2.76 6.08 6.18 5.79 6.35 0.43", "O 113 (Ga3) 2.82 4.54 4.85 4.54 4.97 0.23", "O 115 (InGa2) 2.87 6.44 6.16 5.71 6.42 0.18", "O 75 (InGa2) 2.96 6.38 6.62 6.27 6.82 0.84", "O 147 (Ga4) 3.03 2.57 2.70 2.60 2.78 0.93", "Ga 39 (5 O) 3.11 16.3 8.8 8.9 9.1 0.54", "O 152 (Ga3) 3.11 6.19 5.63 5.34 5.77 0.41", "Ga 63 (4 O) 3.26 16.4 18.8 18.9 19.4 0.90", "Ga 67 (5 O) 3.41 -15.3 -12.6 -12.7 -13.1 0.59", "O 80 (Ga3) 3.41 4.26 3.37 3.09 3.55 0.59", "Ga 65 (4 O) 3.69 10.8 13.7 13.9 14.4 0.50", "In 4 (6 O) 3.73 191 201 198 212 0.26", "O 173 (Ga4) 3.76 -2.13 -2.16 -2.05 -2.29 0.71", "O 121 (Ga3) 3.88 5.87 6.15 5.80 6.33 0.34"]}, "run_times": ["r²SCAN ground state, with core levels and field gradients, in VASP, 2 runs (179 to 180 atoms): 669 to 735 s each on 16 vCPUs (AMD EPYC, Intel Xeon).", "LAK ground state, with core levels and field gradients, in VASP (179 atoms): 543 s on 16 vCPUs (Intel Xeon).", "HSE06 ground state, with core levels and field gradients, in VASP (179 atoms): 3,378 s on 16 vCPUs (AMD EPYC)."]}